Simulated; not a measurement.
{"formula": "Rh2O3", "space_group": "R-3c", "property": "cell", "units": {"volume": "Å³ per atom", "a": "Å", "c": "Å"}, "notes": ["A calculated cell leaves out zero-point and thermal expansion, unless its method names them.", "The starting structure is a calculated one from the Materials Project, with 10 atoms in the primitive cell.", "A method without structure_from relaxed the crystal itself. Its time sums all of its runs on this crystal, with any search of magnetic orders. A method with structure_from starts from that ground state, whose runs its time leaves out, and so does one with relaxed_again_from, which then relaxes the crystal by its own method. Runs on elements and free atoms, which many crystals share, are mostly left out too. Machines differ, so like runs' times can differ severalfold. K-points are counted before symmetry."], "calculated": {"learned potentials": [{"method": "MACE-MPA-0 (a learned potential that was trained on PBE), at its own relaxed structure and not DFT's", "program": "UPET 0.3.1; MACE 0.3.16; ASE 3.30", "calculation": "a look by learned potentials", "values": {"volume": 10.94}, "vCPU_hours": 0.27, "longest_run": "The learned potentials MACE-MPA-0, PET-MAD, PET-OMat and PET-OMATPES, relaxation in each (8 atoms): 48 s on 4 vCPUs (AMD EPYC)", "time_is_shared_with": ["PET-MAD", "PET-OMATPES", "PET-OMat"]}, {"method": "PET-MAD (a learned potential that was trained on r²SCAN), at its own relaxed structure and not DFT's", "program": "UPET 0.3.1; MACE 0.3.16; ASE 3.30", "calculation": "a look by learned potentials", "values": {"volume": 10.62}, "vCPU_hours": 0.27, "longest_run": "The learned potentials MACE-MPA-0, PET-MAD, PET-OMat and PET-OMATPES, relaxation in each (8 atoms): 48 s on 4 vCPUs (AMD EPYC)", "time_is_shared_with": ["PET-OMATPES", "PET-OMat", "MACE-MPA-0"]}, {"method": "PET-OMat (a learned potential that was trained on PBE), at its own relaxed structure and not DFT's", "program": "UPET 0.3.1; MACE 0.3.16; ASE 3.30", "calculation": "a look by learned potentials", "values": {"volume": 10.82}, "vCPU_hours": 0.27, "longest_run": "The learned potentials MACE-MPA-0, PET-MAD, PET-OMat and PET-OMATPES, relaxation in each (8 atoms): 48 s on 4 vCPUs (AMD EPYC)", "time_is_shared_with": ["PET-MAD", "PET-OMATPES", "MACE-MPA-0"]}, {"method": "PET-OMATPES (a learned potential that was trained on r²SCAN), at its own relaxed structure and not DFT's", "program": "UPET 0.3.1; MACE 0.3.16; ASE 3.30", "calculation": "a look by learned potentials", "values": {"volume": 10.61}, "vCPU_hours": 0.27, "longest_run": "The learned potentials MACE-MPA-0, PET-MAD, PET-OMat and PET-OMATPES, relaxation in each (8 atoms): 48 s on 4 vCPUs (AMD EPYC)", "time_is_shared_with": ["PET-MAD", "PET-OMat", "MACE-MPA-0"]}], "the local density approximation": [{"method": "LDA", "program": "our DFT code", "values": {"volume": 10.14, "a": 5.067, "c": 13.681}, "vCPU_hours": 0.047, "longest_run": "Our DFT code, LDA relaxation (10 atoms, 6×6×6 k-mesh, 5 steps): 11 s on 4 vCPUs (AMD EPYC)"}], "GGAs": [{"method": "AM05", "program": "VASP 6.6.1", "values": {"volume": 10.41, "a": 5.103, "c": 13.849}}, {"method": "BLYP", "program": "our DFT code", "values": {"volume": 11.3, "a": 5.249, "c": 14.214}, "vCPU_hours": 0.058, "longest_run": "Our DFT code, BLYP relaxation (10 atoms, 6×6×6 k-mesh, 8 steps): 18 s on 4 vCPUs (AMD EPYC)"}, {"method": "PBE", "program": "VASP 6.6.1", "values": {"volume": 10.85, "a": 5.176, "c": 14.03}}, {"method": "PBE", "program": "our DFT code", "values": {"volume": 10.84, "a": 5.175, "c": 14.023}, "vCPU_hours": 0.039, "longest_run": "Our DFT code, PBE single point with band energies (10 atoms, 6×6×6 k-mesh, bands at 163 k-points): 8 s on 4 vCPUs (AMD EPYC)"}, {"method": "PBEsol", "program": "our DFT code", "values": {"volume": 10.41, "a": 5.109, "c": 13.82}, "vCPU_hours": 0.039, "longest_run": "Our DFT code, PBEsol single point with band energies (10 atoms, 6×6×6 k-mesh, bands at 162 k-points): 9 s on 4 vCPUs (AMD EPYC)"}, {"method": "PBEsol", "program": "VASP 6.6.1", "values": {"volume": 10.42, "a": 5.11, "c": 13.827}}, {"method": "revPBE", "program": "our DFT code", "values": {"volume": 11.04, "a": 5.203, "c": 14.125}, "vCPU_hours": 0.047, "longest_run": "Our DFT code, revPBE relaxation (10 atoms, 6×6×6 k-mesh, 6 steps): 13 s on 4 vCPUs (AMD EPYC)"}, {"method": "RPBE", "program": "our DFT code", "values": {"volume": 11.11, "a": 5.214, "c": 14.162}, "vCPU_hours": 0.052, "longest_run": "Our DFT code, RPBE relaxation (10 atoms, 6×6×6 k-mesh, 6 steps): 19 s on 4 vCPUs (Intel Xeon)"}], "GGAs with dispersion forces": [{"method": "BEEF-vdW", "program": "VASP 6.6.1", "values": {"volume": 11.07, "a": 5.217, "c": 14.088}}, {"method": "optB86b-vdW", "program": "VASP 6.6.1", "values": {"volume": 10.64, "a": 5.155, "c": 13.872}}, {"method": "optB88-vdW", "program": "VASP 6.6.1", "values": {"volume": 10.81, "a": 5.182, "c": 13.943}}, {"method": "PBE+D3", "program": "our DFT code", "values": {"volume": 10.65, "a": 5.151, "c": 13.909}, "vCPU_hours": 0.053, "longest_run": "Our DFT code, PBE+D3 relaxation (10 atoms, 6×6×6 k-mesh, 6 steps): 18 s on 4 vCPUs (Intel Xeon)"}, {"method": "rev-vdW-DF2", "program": "VASP 6.6.1", "values": {"volume": 10.67, "a": 5.159, "c": 13.88}}, {"method": "revPBE+D3", "program": "our DFT code", "values": {"volume": 10.65, "a": 5.153, "c": 13.892}, "vCPU_hours": 0.054, "longest_run": "Our DFT code, revPBE+D3 relaxation (10 atoms, 6×6×6 k-mesh, 6 steps): 16 s on 4 vCPUs (Intel Xeon)"}, {"method": "rVV10", "program": "VASP 6.6.1", "values": {"volume": 11.1, "a": 5.233, "c": 14.042}}, {"method": "vdW-DF-cx", "program": "VASP 6.6.1", "values": {"volume": 10.51, "a": 5.134, "c": 13.816}}, {"method": "vdW-DF2", "program": "VASP 6.6.1", "values": {"volume": 11.66, "a": 5.319, "c": 14.272}}, {"method": "vdW-DF3-opt2", "program": "VASP 6.6.1", "values": {"volume": 10.62, "a": 5.153, "c": 13.859}}], "meta-GGAs": [{"method": "LAK", "program": "VASP 6.6.1", "values": {"volume": 11.05, "a": 5.219, "c": 14.057}}, {"method": "MS2", "program": "VASP 6.6.1", "values": {"volume": 10.57, "a": 5.13, "c": 13.909}}, {"method": "revTPSS", "program": "VASP 6.6.1", "values": {"volume": 10.63, "a": 5.141, "c": 13.93}}, {"method": "r²SCAN", "program": "our DFT code", "values": {"volume": 10.58, "a": 5.139, "c": 13.879}, "vCPU_hours": 0.072, "longest_run": "Our DFT code, r²SCAN relaxation (10 atoms, 6×6×6 k-mesh, 4 steps): 14 s on 4 vCPUs (AMD EPYC)"}, {"method": "r²SCAN", "program": "VASP 6.6.1", "values": {"volume": 10.58, "a": 5.138, "c": 13.89}}, {"method": "r²SCAN", "program": "ABINIT 10.8.3", "values": {"volume": 10.62, "a": 5.145, "c": 13.901}}, {"method": "r²SCAN+D3", "program": "our DFT code", "values": {"volume": 10.5, "a": 5.128, "c": 13.832}, "vCPU_hours": 0.078, "longest_run": "Our DFT code, r²SCAN+D3 relaxation (10 atoms, 6×6×6 k-mesh, 7 steps): 21 s on 4 vCPUs (AMD EPYC)"}, {"method": "r²SCAN+D4", "program": "our DFT code", "values": {"volume": 10.5, "a": 5.127, "c": 13.832}, "vCPU_hours": 0.087, "longest_run": "Our DFT code, r²SCAN+D4 relaxation (10 atoms, 6×6×6 k-mesh, 7 steps): 21 s on 4 vCPUs (AMD EPYC)"}, {"method": "r²SCAN+rVV10", "program": "our DFT code", "values": {"volume": 10.49, "a": 5.129, "c": 13.813}, "vCPU_hours": 0.089, "longest_run": "Our DFT code, r²SCAN+rVV10 single point (10 atoms, 8×8×8 k-mesh): 8 s on 4 vCPUs (AMD EPYC)"}, {"method": "SCAN", "program": "VASP 6.6.1", "values": {"volume": 10.54, "a": 5.132, "c": 13.863}}], "hybrid functionals": [{"method": "B3LYP", "program": "our DFT code", "values": {"volume": 10.83, "a": 5.174, "c": 14.013}, "vCPU_hours": 1.9, "longest_run": "Our DFT code, B3LYP relaxation (10 atoms, 108 k-points, 6 steps): 1.9 min on 16 vCPUs (Intel Xeon)"}, {"method": "HSE06", "program": "our DFT code", "values": {"volume": 10.41, "a": 5.102, "c": 13.846}, "vCPU_hours": 1.3, "longest_run": "Our DFT code, HSE06 relaxation (10 atoms, 108 k-points, 6 steps): 93 s on 16 vCPUs (Intel Xeon)"}, {"method": "HSE06", "program": "VASP 6.6.1", "values": {"volume": 10.41, "a": 5.104, "c": 13.849}}, {"method": "HSE06+D3", "program": "our DFT code", "values": {"volume": 10.22, "a": 5.074, "c": 13.744}, "vCPU_hours": 2.6, "longest_run": "Our DFT code, HSE06+D3 relaxation (10 atoms, 108 k-points, 6 steps): 4.7 min on 16 vCPUs (AMD EPYC)"}, {"method": "HSEsol", "program": "our DFT code", "values": {"volume": 10.15, "a": 5.063, "c": 13.716}, "vCPU_hours": 1.3, "longest_run": "Our DFT code, HSEsol relaxation (10 atoms, 108 k-points, 6 steps): 2.3 min on 16 vCPUs (Intel Xeon)"}, {"method": "PBE0", "program": "our DFT code", "values": {"volume": 10.41, "a": 5.105, "c": 13.843}, "vCPU_hours": 0.82, "longest_run": "Our DFT code, PBE0 single point (10 atoms, 108 k-points): 44 s on 16 vCPUs (AMD EPYC)"}, {"method": "r²SCAN0", "program": "our DFT code", "values": {"volume": 10.32, "a": 5.09, "c": 13.795}, "vCPU_hours": 1.4, "longest_run": "Our DFT code, r²SCAN0 relaxation (10 atoms, 108 k-points, 6 steps): 2.2 min on 16 vCPUs (Intel Xeon)"}, {"method": "r²SCANh", "program": "our DFT code", "values": {"volume": 10.46, "a": 5.117, "c": 13.838}, "vCPU_hours": 1.5, "longest_run": "Our DFT code, r²SCANh single point (10 atoms, 108 k-points, spin-polarised): 82 s on 16 vCPUs (Intel Xeon)"}]}, "without_a_value": [{"methods": ["r²SCAN-L in VASP"], "why": "Our set-up doesn't run it."}, {"methods": ["OFR2 in VASP"], "why": "Our set-up doesn't run it."}]}